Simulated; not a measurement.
{"formula": "Li3NbS4", "space_group": "I-43m", "property": "effective masses", "method": {"name": "r²SCAN without spin–orbit coupling or phonons, as the bare bands' conductivity masses, averaged over each edge's carriers at 300 K", "program": "Our DFT code and BoltzTraP2 26.3.1", "known_error": "In our tests against HSE06 with spin–orbit coupling, r²SCAN's mean masses were 8% off for the electrons of 12 semiconductors and 13% off for the holes of nine, which were mostly too light."}, "notes": ["The distance to the next band is the least at one k-point, among the states within 0.1 eV of the edge.", "Coordinates of k are in the reciprocal axes of the conventional cell.", "The remaining notes are on the crystal's structure and ground state.", "The gap in r²SCAN is typically 20 to 30% too narrow, by our tests."], "caution": "The crystal's structure or ground state is in some doubt; see the notes after the results.", "structure": {"cell": {"a": 10.321}, "sites": [["Li", "24g", 0.1305, 0.1305, 0.3694], ["Nb", "8c", 0.3594, 0.3594, 0.3594], ["S", "8c", 0.114, 0.114, 0.114], ["S", "24g", 0.1206, 0.1206, 0.6363]], "relaxed_in": "r²SCAN", "starting_structure": "a calculated one from the Materials Project"}, "values": {"electron_mass_mₑ": 1.7, "electron_density_of_states_mass_mₑ": 2.6, "effective_density_of_conduction_states_at_300_K_per_cm3": 1.1e+20, "conduction_bottom_at": "Γ", "distance_to_the_next_conduction_band_eV": 0.0, "hole_mass_mₑ": 2.3, "hole_density_of_states_mass_mₑ": 6.8, "effective_density_of_valence_states_at_300_K_per_cm3": 4.4e+20, "valence_top_at": "near k = (0.13, 0.13, 0)", "distance_to_the_next_valence_band_eV": 0.0}, "ground_state": {"method": "r²SCAN", "program": "our DFT code", "energy_above_hull_meV_per_atom": 0, "magnetic_order": "none"}, "notes_on_the_results": {"notes": ["Two bands meet at the conduction bottom, to within 5 meV.", "The valence band comes within 0.02 eV of its top at Γ too.", "The remaining notes are on the crystal's structure and ground state.", "Only estimates put some other structures of this formula higher, so one may still be lower. They rest partly on a stored DFT result in ABINIT's r²SCAN, shifted by a fit to the scale of our DFT code's r²SCAN, and partly on a structure that a learned potential relaxed, and DFT didn't."]}, "run_times": {"this_property": ["Our DFT code, r²SCAN single point with band energies, 6 runs (32 atoms, 3×3×3 k-mesh): from 17 s (bands at 10 k-points) to 2.2 min (bands at 320 k-points) on 16 vCPUs (Intel Xeon), summing to 6.1 min.", "Our DFT code, r²SCAN single point with band energies (32 atoms, 3×3×3 k-mesh, bands at 1 k-point): 19 s on 4 vCPUs (Intel Xeon).", "BoltzTraP2, band interpolation and Boltzmann transport (32 atoms, 15 bands, 302 irreducible k-points): 9 s on 4 vCPUs (AMD EPYC).", "Together these used 1.7 vCPU-hours."]}}